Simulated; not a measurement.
{"formula": "Ba2Ti2O5", "space_group": "Imma", "property": "a calculation that gave no result", "of": {"calculation": "magnetocrystalline anisotropy", "settings": {"functional": "r2SCAN", "self-consistent": false}}, "method": {"name": "magnetocrystalline anisotropy, for the crystal as relaxed in r²SCAN+U (U = 1.4 eV on Ti)", "program": "dft"}, "notes": ["The remaining notes are on the crystal's structure and ground state.", "r²SCAN+U can choose the wrong magnetic order, or give one to a crystal that really has none.", "A U can give moments to a compound with one d electron that really has none, as it does the metal SrVO₃, and VO₂, whose ions really pair."], "caution": "The crystal's structure or ground state is in some doubt; see the notes after the results.", "structure": {"cell": {"a": 5.77, "b": 16.023, "c": 5.843}, "sites": [["Ba", "8h", 0, 0.1164, 0.5033], ["Ti", "4a", 0, 0, 0], ["Ti", "4e", 0, 0.25, 0.0403], ["O", "4c", 0.25, 0.25, 0.25], ["O", "8g", 0.25, 0.0046, 0.25], ["O", "8h", 0, 0.1335, 0.9713]], "relaxed_in": "r²SCAN+U (U = 1.4 eV on Ti)", "starting_structure": "a calculated one from the Open Quantum Materials Database"}, "ground_state": {"method": "r²SCAN+U", "program": "dft", "energy_above_hull_meV_per_atom": 48, "magnetic_order": "ferromagnetic"}, "notes_on_the_results": {"notes": ["The anisotropy is not settled, since the spins' response to spin–orbit coupling could not be solved.", "The remaining notes are on the crystal's structure and ground state.", "The lowest calculated mixture of competing phases rests on the fitted energy of Ti, with which that metal's compounds are usually off by 0.1 eV for each of its atoms, and seldom by over 0.3. Alloys and other metal-rich compounds of Ti are left out in r²SCAN+U, and one of them might lower the mixture.", "The crystal comes out as a metal with its U, which suits insulators: a U favours moments, and an order of charges or orbitals that would open a gap can be missed."]}, "run_times": {"this_calculation": ["r²SCAN single point with force-theorem magnetic anisotropy, stopped by an error (18 atoms, 147 k-points, spin-polarised): 46 s on 16 vCPUs (AMD EPYC)."]}}